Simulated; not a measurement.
{"formula": "Co2RhPt9", "space_group": "P4/mmm", "property": "Bader charges", "method": {"name": "r²SCAN, with Bader's analysis of the density", "program": "our DFT code", "known_error": "In our tests on over 100 crystals, our DFT code's and VASP's mean charges of an element differed by 0.01 e in the median, and by about 0.3 e at most, in perchlorates, where our DFT code's match a calculation with all the electrons."}, "notes": ["Sites are numbered by element in the order of the structure's list, and are given only where an element's atoms differ by 0.05 e or more.", "A Bader charge is not an oxidation state: in a salt it's usually smaller, and in an alloy it also counts how the atoms share the space.", "Our own script averages the atoms' charges, and gives any maximum of the density on a bond between two like atoms of a non-metal or metalloid to those atoms.", "Electrons between the atoms, as in an electride, count as an atom's unless the density has a maximum there.", "The values leave out spin–orbit coupling.", "The remaining notes are on the crystal's structure and ground state.", "r²SCAN puts the magnetic metals Cr, Fe and Co too low in energy beside many of their compounds, so one that has been made can seem unstable, most of all where that element is among its competing phases.", "The magnetic orders were compared without spin–orbit coupling, which is strong on Rh, and can change which is lowest.", "r²SCAN can give a metal moments that are too large, or that the real one lacks, and can choose the wrong order."], "caution": "The crystal's structure or ground state is in some doubt; see the notes after the results.", "values": {"mean_charges_e": {"Co": 0.79, "Rh": 0.31, "Pt": -0.21}, "charges_of_unlike_sites_e": {"Pt1": -0.13, "Pt2": -0.25, "Pt3": -0.24, "Pt4": -0.19}, "mean_basin_volumes_Å3": {"Co": 9.7, "Rh": 13.4, "Pt": 15.9}}, "structure": {"cell": {"a": 3.891, "c": 11.612}, "sites": [["Co", "2g", 0, 0, 0.3338], ["Rh", "1a", 0, 0, 0], ["Pt", "1c", 0.5, 0.5, 0], ["Pt", "2e", 0, 0.5, 0.5], ["Pt", "2h", 0.5, 0.5, 0.3358], ["Pt", "4i", 0, 0.5, 0.1703]], "relaxed_in": "r²SCAN", "starting_structure": "a calculated one from the Alexandria database"}, "ground_state": {"method": "r²SCAN", "program": "our DFT code", "energy_above_hull_meV_per_atom": 5, "magnetic_order": "antiferromagnetic", "kind_of_order_is_decided_in_this_method": false}, "notes_on_the_results": {"notes": ["The remaining notes are on the crystal's structure and ground state.", "The magnetic order is undecided, since the lowest states are too close to rank with confidence."]}, "run_times": {"this_property": ["Our DFT code, r²SCAN single point with Bader charges (24 atoms, 324 k-points, spin-polarised): 1.7 min on 16 vCPUs (Intel Xeon)."]}}